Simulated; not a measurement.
{"film": "amorphous In–Ga–Zn oxide (In:Ga:Zn = 2:1:3)", "defect": "one H in an oxygen vacancy", "method": "Plane-wave PAW DFT in VASP 6.6.1, with the potentials In_d, Ga_d_GW, Zn, O and H, at 450 eV, in a periodic amorphous cell of about 72 metal atoms, made self-consistent at the one k-point (¼, ¼, ¼). Each run begins with a rough one in PBEsol, which in a charged cell gives a BRMIX warning, as it starts from neutral atoms. Every run is a single point at a structure that r²SCAN relaxed in our DFT code, in a cell that a learned potential had quenched. A defect's structure is a minimum from a search about one site. It needn't be the lowest there, nor its charge the stable one. The cell has one defect for about 100 O, and a uniform background cancels any charge. Its O are matched to the perfect film's by the least movement, which also names any vacant site, and a distance from the defect is from the nearest of that site and its H. r²SCAN and LAK are meta-GGAs, and HSE06 is a screened hybrid. A shift is a core electron's binding energy, as XPS sees it, less its element's mean in the perfect cell. An initial-state shift has no hole, and is that of the depth of r²SCAN's 1s level, for the metals too. A shift with the hole comes from the cost in total energy of taking an electron from one atom's O 1s, In 3d, Ga 2p or Zn 2p shell and out of the cell, while the valence electrons relax, without spin, and the atoms and the other core electrons are held. That cost less the 1s level's depth is set against its mean over eight O, or two atoms of that metal, drawn at random from the perfect cell, and the difference is added to the initial-state shift. A defect's cell is aligned with the perfect one on the levels of the half of the atoms that lie furthest from the defect. The atoms described are any hydroxyl's O, the nearest metal to any H on metal and, where electrons are trapped, the nearby metal or pair of metals whose spheres gain most s electrons in r²SCAN. Beside an H, those must also match the metals that hold the electrons in our DFT code. If that leaves no O or no metal, the most changed one is added, which is that within 4 Å whose 1s level the defect moves most, up or down. In, Ga and Zn count as bonded to O within 2.65, 2.35 and 2.5 Å, and to H within 2.45, 2.2 and 2.25, and H to O within 1.3.", "film's_making": "The film is modelled by 7 cubic, periodic and stoichiometric cells of 162 atoms, with no surface and no hydrogen of their own. A learned potential cooled each from a melt, at 10 K/ps from 1,900 to 700 K, at no pressure. 3 more of this film's cells were dropped for beginning to crystallise. r²SCAN relaxed the cells to zero pressure, though a cube keeps a shear stress of about 1 GPa, and aged them: it put a vacancy (neutral, and +2) or a proton at each O, or a hydride beside each metal atom, relaxed, undid that and relaxed again, and kept any form that was over 0.04 eV lower with no O–O or metal–metal bond. A wider search can still find lower ones. A sputtered or ALD film isn't made so, and its structure may differ.", "known_errors": "An initial-state shift can have the wrong sign beside a defect: in our first 450 or so defects, r²SCAN's hole added 0.4 to 1.0 eV at a hydroxyl, and took 0.3 to 1.0 eV from a metal with trapped electrons, 0.2 ± 0.1 from a hydride's metal and 0.1 ± 0.2 from an O beside a vacancy. Beside a charged defect that was alone, with no free carriers, the shifts would be roughly 0.2 eV higher for each positive charge and lower for each negative one, which can be 100% of them, and that isn't added. The few drawn atoms leave the zero of the shifts with a hole unsure by about 0.04 eV, or 8% of a shift of 0.5 eV. In five defects' cells, a cutoff of 600 eV or four k-points moved r²SCAN's shifts by at most 0.01 eV, or 2% of their mean size. Between gases, such shifts were within about 5% of those of PySCF with all electrons, though each metal had only two or three gases. No larger cell was tried, and no second code has repeated a film.", "lab_check": "Against hydroxyls' measured O 1s shifts in eight crystalline hydroxides and oxyhydroxides, r²SCAN's were 14% (0.16 eV) off on average, mostly too small, which passes our bar of 25%. LAK's and HSE06's were 12% off. In amorphous InGaZnO₄, ZnGa₂O₄ and ZnAl₂O₄, seven separations of O 1s from a metal's line, less the same in that metal's own oxide, were 92% (0.23 eV) off in r²SCAN, which misses that bar, though the sources themselves scatter by 0.1 to 0.3 eV. The shifts of metal–metal bonds in GaSe and InSe had the right sign and were 33% too small, but are too few for a test. No shift at a vacancy or a hydride was checked.", "series": "XPS shifts: single H atoms in oxygen vacancies in amorphous In–Ga–Zn oxide (In:Ga:Zn = 2:1:3)", "cell": {"name": "cell 3, site 121", "atoms_with_no_defect": "In24 Ga12 Zn36 O90", "side_Å": 12.69, "film's_density_g/cm³": 6.06}, "charge": "−1", "hydrogen_is": "H on metal", "metals_about_the_vacant_site_in_the_perfect_film": "In2Zn2", "atoms_within_4_Å_of_the_defect_or_described_below,_by_their_numbers_in_this_cell,_xyz_in_Å": "the vacant site: 0.20 0.01 0.17; H 161: 0.00 0.00 0.00; Zn 58: -0.33 -1.67 -0.05; Zn 41: 0.60 0.95 -1.40; In 5: 2.49 -0.46 0.54; O 123: 2.11 -0.34 -1.66; O 122: 1.46 -2.35 0.63; O 119: 1.09 2.64 -0.59; O 125: -2.07 -2.02 0.69; In 22: -2.25 0.62 1.94; O 143: -0.69 1.23 -2.79; O 151: -3.10 0.46 -0.12; O 121: 0.17 -2.71 -1.59; Zn 69: -2.42 1.23 -1.83; O 85: 1.94 2.09 2.05; O 124: -1.22 2.53 1.80; O 89: 2.46 -0.64 2.64; O 81: -0.93 -0.22 3.38; O 118: -2.35 -1.40 -2.23; Ga 29: -3.22 -1.34 -0.61; Zn 42: 1.50 -1.75 -2.79; O 108: 3.78 1.12 -0.27; In 3: -0.70 3.80 -0.01; O 139: -2.36 3.02 -0.98; In 8: -4.91 -0.51 2.91", "about_this_form": ["This form is a minimum in r²SCAN, but not in HSE06. Relaxing it in HSE06 in our DFT code led to another structure, with a move of 0.6 Å. All values here, HSE06's included, are at r²SCAN's structure.", "In r²SCAN this form's highest filled level lies over the conduction edge or within 0.3 eV of it, so in a larger cell the band may take its electrons.", "Its H is bonded as at charge +1, and metals nearby trap the two further electrons. Except in Ga-rich films with no In, such forms nearly always lie over their site's form at +1 in HSE06, even with the Fermi level at the conduction edge."], "atoms": [{"line": "O 1s of atom 151", "is": "the most changed O within 4 Å", "neighbours_(and_how_many_O_each_metal_has)": "Ga at 1.87 Å (4 O), Zn at 2.00 Å (4 O), Zn at 2.01 Å (4 O), In at 2.23 Å (3 O)", "from_the_defect_Å": 3.14, "in_the_perfect_film": "Ga at 1.91 Å (4 O), Zn at 2.00 Å (4 O), Zn at 2.11 Å (4 O), In at 2.17 Å (4 O)", "moved_from_there_Å": 0.23, "initial-state_shift_in_r²SCAN_eV": 0.19, "of_which_the_change_from_the_perfect_film_eV": -0.48, "shift_with_the_hole_eV": {"r²SCAN": -0.02, "LAK": -0.06, "HSE06": -0.08}}, {"line": "Zn 2p of atom 58", "is": "the nearest metal to an H on metal", "neighbours": "O at 1.92, 1.92 and 2.03 Å; H at 1.70 Å; nearest metal Ga at 2.96 Å", "from_the_defect_Å": 1.7, "in_the_perfect_film": "O at 1.90, 1.92, 1.98 and 2.03 Å; nearest metal Ga at 2.96 Å", "moved_from_there_Å": 0.22, "initial-state_shift_in_r²SCAN_eV": 0.6, "of_which_the_change_from_the_perfect_film_eV": 0.68, "shift_with_the_hole_eV": {"r²SCAN": 0.34, "LAK": 0.26, "HSE06": 0.33}}, {"line": "In 3d of atom 22", "is": "a metal with a share of the trapped electrons", "neighbours": "O at 2.12, 2.18 and 2.23 Å; nearest metal In at 3.05 Å", "from_the_defect_Å": 3.04, "in_the_perfect_film": "O at 2.04, 2.07, 2.07 and 2.17 Å; nearest metal Zn at 3.10 Å", "moved_from_there_Å": 1.06, "s_electrons_gained_in_r²SCAN": 0.14, "initial-state_shift_in_r²SCAN_eV": 0.36, "of_which_the_change_from_the_perfect_film_eV": 0.08, "shift_with_the_hole_eV": {"r²SCAN": -0.42, "LAK": -0.44, "HSE06": -0.47}}, {"line": "In 3d of atom 8", "is": "a metal with a share of the trapped electrons", "neighbours": "O at 2.21, 2.22, 2.23, 2.27 and 2.46 Å; nearest metal Ga at 3.02 Å", "from_the_defect_Å": 5.73, "in_the_perfect_film": "O at 2.06, 2.10, 2.13, 2.22 and 2.37 Å; nearest metal Ga at 2.94 Å", "moved_from_there_Å": 0.45, "s_electrons_gained_in_r²SCAN": 0.07, "initial-state_shift_in_r²SCAN_eV": 0.24, "of_which_the_change_from_the_perfect_film_eV": -0.32, "shift_with_the_hole_eV": {"r²SCAN": -0.46, "LAK": -0.49, "HSE06": -0.52}}], "other_atoms_within_4_Å": {"columns": "the atom (and its neighbours), its distance from the defect in Å, its initial-state shift in r²SCAN, and the change in that from the perfect film, in eV", "rows": ["Zn 41 (3 O and 1 H, was 4 O) 1.80 0.64 0.77", "In 5 (5 O, was 6 O) 2.36 0.46 0.49", "O 123 (In2Zn2) 2.66 0.40 0.33", "O 122 (In2GaZn) 2.71 0.27 0.28", "O 119 (In2GaZn) 2.88 -0.02 0.15", "O 125 (GaZn2) 2.97 0.26 -0.12", "O 143 (InZn3) 3.13 0.22 0.07", "O 121 (InZn3) 3.15 -0.35 0.06", "Zn 69 (4 O) 3.27 -0.24 -0.17", "O 85 (InGaZn) 3.30 -0.03 0.06", "O 124 (In2Zn2) 3.33 -0.16 -0.16", "O 89 (In2Zn) 3.40 -0.49 0.05", "O 81 (In3) 3.41 -0.50 -0.30", "O 118 (Ga2Zn) 3.53 -0.38 -0.13", "Ga 29 (4 O) 3.54 0.02 -0.20", "Zn 42 (4 O) 3.62 -0.22 0.15", "O 108 (In3Zn) 3.77 0.08 0.13", "In 3 (6 O) 3.86 0.05 0.13", "O 139 (In2Zn) 3.96 -0.59 -0.06"]}, "initial-state_shifts_in_r²SCAN_of_the_cell's_89_O": {"mean_change_from_the_perfect_film_of_the_14_within_4_Å_eV": -0.01, "greatest_eV": {"here": 0.68, "at_the_same_sites_in_the_perfect_film": 0.71}, "number_over_+0.8_eV": {"here": 0, "at_the_same_sites_in_the_perfect_film": 0}}, "rough_addition_to_the_shifts_beside_the_defect_if_it_were_alone,_with_no_background_or_free_carriers,_as_a_point_charge_in_the_film's_calculated_static_permittivity_eV": -0.19, "mean_seconds_for_one_hole_on_16_vCPUs,_with_the_last_two_starting_from_r²SCAN's_orbitals": {"the start in PBEsol": 238, "r²SCAN": 404, "LAK": 534, "HSE06": 2632}, "run_times": ["r²SCAN ground state, with core levels and field gradients, in VASP, 2 runs (162 atoms): 614 to 637 s each on 16 vCPUs (AMD EPYC, Intel Xeon).", "single points with a core hole in r²SCAN, then LAK, then HSE06, in VASP, 4 runs (162 atoms): 3,055 to 4,586 s each on 16 vCPUs (AMD EPYC).", "LAK ground state, with core levels and field gradients, in VASP (162 atoms): 928 s on 16 vCPUs (AMD EPYC).", "HSE06 ground state, with core levels and field gradients, in VASP (162 atoms): 2,976 s on 16 vCPUs (Intel Xeon)."]}